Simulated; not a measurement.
{"formula": "K6CrP4", "space_group": "P6_3mc", "property": "magnetic ground state among collinear orders", "method": {"name": "r²SCAN+rVV10", "program": "dft", "known_error": "On insulators without a U in our tests, it told rightly whether a magnet has a net moment or is an antiferromagnet in 124 of 135, missed measured ordered moments by 0.4 μB on average, and gave an order to 9 of 22 that really have none. Its competing phases and elements may have used any of our builds. Put on one zero, their energies agreed within 0.13 meV per atom in nine of ten, but about one magnetic run in fifty ended in another state."}, "notes": ["r²SCAN puts the magnetic metals Cr, Fe and Co too low in energy beside many of their compounds, so one that has been made can seem unstable, most of all where that element is among its competing phases."], "caution": "Some of these results are doubtful; see the notes after them.", "values": {"magnetic_order": "none", "kind_of_order_is_decided_in_this_method": true, "net_moment_μB_per_formula_unit": 0.0}, "structure": {"cell": {"a": 9.839, "c": 7.85}, "sites": [["K", "6c", 0.1452, 0.8548, 0], ["K", "6c", 0.4687, 0.5313, 0.3154], ["Cr", "2b", "1/3", "2/3", 0.7068], ["P", "2b", "1/3", "2/3", 0.9856], ["P", "6c", 0.2097, 0.7903, 0.6172]], "relaxed_in": "r²SCAN+rVV10", "starting_structure": "a guess, made by putting other elements into a known structure and scaling its cell"}, "ground_state": {"method": "r²SCAN+rVV10", "program": "dft", "energy_above_hull_meV_per_atom": 26}, "notes_on_the_results": {"notes": ["No moments survive from a start with parallel spins.", "At its size, the gap in r²SCAN+rVV10 is typically 20 to 40% too narrow, by our tests, and can be under half the real one."]}}